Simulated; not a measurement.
{"formula": "Ca3Pd5Zn2", "space_group": "P4/mbm", "property": "optical response and colour of a metal", "method": {"name": "r²SCAN", "program": "dft", "known_error": "In our tests on 21 metals, its reflectance near 633 nm missed the measured one by 4 percentage points in the median, but by 19 to 28 in copper, TiN and AuAl₂, and in an earlier test by 38 in VN."}, "notes": ["The spectrum is that of independent particles, without local fields or spin–orbit coupling. The free electrons' damping isn't calculated, but taken as 0.1 eV. The transitions between bands are smeared by 0.1 eV, and their lifetimes, which would smooth peaks and dips, are left out.", "A reflectance is a flat surface's at normal incidence, and the colour is that of its mirror reflection in daylight. They and ε are means over polarisations. The film is free-standing and has that mean ε, and the sunlight is AM1.5G. The sphere is far smaller than the wavelength, and a value for a range is a mean over photon energy.", "The lowest plasmon is taken as the first energy at which ε₁ rises through zero with an ε₂ under 2, or under 5 if that zero is sharp. The strongest peak of energy loss can lie far higher. Over 8 eV ε₁ often grazes zero, so the plasmon can be many eV wide, and another zero could have counted. Its energy hasn't been tested against measurement."], "values": {"unscreened_plasma_energy_of_free_electrons_eV": 4.42, "least_unscreened_plasma_energy_over_polarisations_eV": 3.85, "polarisation_of_plasmon_and_onset": "along c", "lowest_plasmon_eV": 8.97, "interband_onset_eV": null, "reflectance_percent": {"450 nm": 57, "550 nm": 60, "633 nm": 58, "650 nm": 57}, "permittivity_at_633_nm": {"ε1": -5.1, "ε2": 13}, "interband_ε2": {"0.5 eV": 60, "0.75 eV": 36, "1 eV": 34, "1.25 eV": 23, "1.5 eV": 15, "2 eV": 13, "3 eV": 5.4, "5 eV": 4.9}, "plasmonic_quality_−ε1/ε2_at_633_nm": 0.4, "colour_CIELAB": {"L*": 82, "a*": -2, "b*": 3, "C*": 3}, "sunlight_absorbed_by_an_opaque_piece_percent": 33, "daylight_through_a_10_nm_film_percent": 33, "width_of_hyperbolic_range_eV": 0.0, "absorption_of_a_small_sphere_in_water_um2_per_um3": {"400 to 700 nm": 30, "700 to 1350 nm": 5.5}, "mean_interband_ε2_from_800_to_2500_nm": 31}, "structure": {"cell": {"a": 9.986, "c": 3.796}, "sites": [["Ca", "2a", 0, 0, 0], ["Ca", "4g", 0.176, 0.676, 0], ["Pd", "2c", 0, 0.5, 0.5], ["Pd", "8j", 0.0712, 0.2176, 0.5], ["Zn", "4g", 0.3811, 0.8811, 0]], "relaxed_in": "r²SCAN", "starting_structure": "a calculated one from the Alexandria database"}, "ground_state": {"method": "r²SCAN", "program": "dft", "energy_above_hull_meV_per_atom": 81, "magnetic_order": "none"}, "notes_on_the_results": {"notes": ["The free electrons' plasma energy is 4.42 eV (3.8 across c and 5.4 along c). The plasmon is given for light polarised along c, where the crystal conducts best. That polarisation's ε₁ first rises through zero at 1.86 eV, but with an ε₂ of 9.3 that is too damped to count as a plasmon. The lowest zero that is sharp, or has little loss, is the plasmon at 8.97 eV.", "For light polarised along c, the ε₂ of the transitions between bands is already over 1 at 0.3 eV, the lowest energy that is looked at, so no onset is given. A clear window, in which it stays under 1 just above the plasmon, is looked for only where the plasmon lies under 5 eV.", "At 633 nm, by axis, ε is −8.4 + 12i across c and 1.5 + 16i along c. Depending on the polarisation, it reflects 63% across c and 48% along c, a contrast of 15 points.", "Between 0.5 and 5 eV, a small sphere of it in water absorbs with its most prominent peak at 1.78 eV, where its cross-section for each volume is 17 μm² per μm³ and ε is −3.5 + 6.9i for the polarisation that absorbs most. By 5 eV that cross-section has risen further, to 72. The sphere's plasmon needs ε₁ near −3.5 and a small ε₂.", "From 4.82 eV to 5.25 eV, ε₁ is negative for one polarisation and positive for another, and that is the widest of several such stretches. But to count as hyperbolic it has to be larger in size than ε₂ in both, and no such range is 0.05 eV wide. Within that stretch it comes nearest at 5.13 eV, where ε is −0.42 + 4.8i across c and 0.47 + 5.4i along c."]}, "run_times": {"this_property": ["r²SCAN single point with independent-particle optics (20 atoms, 144 k-points, 72-point k-mesh for the optics, 338 bands, k·p interpolation between the k-points): 8.7 min on 4 vCPUs (Intel Xeon)."]}}